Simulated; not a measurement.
{"step": "Pt(CH3)3(Cp)* → Pt(CH3)3* + (Cp)*", "covered_by": "H*, 4 in the cell, or 2.5 a nm²", "abbreviations": {"Cp": "cyclopentadienyl, C5H5"}, "face": "PtSi(011)", "about": "Part of a network of reactions for the thermal atomic layer deposition of PtSi on itself. The slab was cut from the crystal at rev-vdW-DF2's lattice (a = 5.657, b = 3.626, c = 5.967 Å), and is 8.2 Å thick, with its lowest 50% of atoms held and Si outermost. In rev-vdW-DF2 it had the lowest surface energy of 37 endings of 9 low-index faces that aren't polar, each in its smallest cell, at chemical potentials midway between those of the film's equilibria with its two neighbouring solids. In rev-vdW-DF2's tests of this slab with Cl, CO and an adatom, a finer k-mesh than the energies' moved an energy of adsorption by up to 0.02 eV (1.4%), and more held layers by 0.11 eV (9.7%), where the percentages are of those energies' mean size.", "method": "Plane-wave PAW DFT in our DFT code. rev-vdW-DF2 made the structures and vibrations, from starts that learned potentials proposed, and r²SCAN+rVV10, optB88-vdW and RPBE are single points on those structures. optB88-vdW is close kin to rev-vdW-DF2, so their agreement shows little. RPBE has no dispersion, so it binds large fragments too weakly, to the slab and to each other. A star marks what is adsorbed. Energies are electronic, with no zero-point energy unless they say so. PET-MAD ran with D3 dispersion. The slab is Pt48Si48, with its lowest 48 atoms held, in a cell of 1.58 nm² by 27.5 Å, with a dipole correction. Its k-mesh is 2×2 shifted for structures and 2×2 shifted for energies, which are extrapolated from a Gaussian smearing of 0.2 eV. Each energy had a search for lower electronic states. rev-vdW-DF2's also tested for a magnet, and the other methods have spin only where it found one. In a bond or a structure the slab's atoms are marked (s) and the layer's (l), and z is from the slab's highest atom under the layer alone. Atoms count as bonded within 1.22 times the sum of their covalent radii plus 0.1 Å, and hollows of different stacking aren't told apart. Wavenumbers are with the slab held still, so by the reduced mass the stretch of a bond to one of its atoms is too low, by up to about half where that atom is much the lighter. The layer is held still too, so the stretch of a heavy atom's bond to one of its light atoms can be several times too low. The layer's copies are spectators, and whatever the equation names is added to them. Every structure has that same count, which stay whole on the slab but are arranged anew, and its energy is taken against the layer alone, as its own search arranged it, which needn't be the lowest way. What is added can squeeze the spectators into the rest of a small cell, which can cost more than on a wide face at this coverage. Only a metal atom that is added, bare or in a complex, may bond to spectators, and not if one of its ligands is their like. Any other bond to one counts as another species, and so as another step. Whether such a layer would form, or last at a process's temperature, isn't tested here. Each reactant and product is at its lowest found, in a cell of its own with the whole layer. But Pt(CH3)3(Cp)* was sought by landing the free molecule, so a lower form may lie behind a barrier. A path may pass through such a form, and the values still count from the given one.", "the_layer_alone_in_rev-vdW-DF2": {"copies_by_their_bonds": {"H to 1 Si": 4}}, "search": "The learned potential PET-MAD began 32 scans, tried tops in 64 further arrangements of the spectators, and refined the lowest. DFT tried 4 of its lowest paths, and a lower one may exist. Moves between sites, of the spectators too, are taken to be faster than the step.", "known_errors": ["Against 15 barriers of small molecules on Ru, Rh, Ir and NiAl, derived from measurements (three are those of functionals that match molecular beams, one of them RPBE), the mean absolute error was 0.41 eV (46% of the mean size) in rev-vdW-DF2, 0.50 (55%) in r²SCAN+rVV10, 0.35 (39%) in optB88-vdW and 0.16 (18%) in RPBE. On average rev-vdW-DF2 put the 7 from the gas 0.56 eV (77%) too low, the 5 splittings on the surface 0.29 eV (31%) too low and the 3 recombinations 0.28 eV (22%) too high. In rev-vdW-DF2, 29 differences between them of over 0.2 eV (0.87 on average) were 58% off, and 86% had the right sign. So rev-vdW-DF2 missed our pass mark (0.2 eV and 25%, with differences under 50% off and 85% right in sign). RPBE met it. Trends between faces are barely tested. No measured case had a halogen, a precursor or a large ligand, or was on Mo or a silicide.", "In all 26 whole reactions that were checked against tabulated enthalpies (of metal halides, carbonyls and RuO₄), all four methods put the way from the gaseous precursor to the film too far uphill, by a mean 1.6 to 1.9 eV a molecule (47% to 57% of the mean size). Their spread doesn't show this error, and how it's shared among the steps is unknown.", "That check is of clean faces. Among spectators only two values were checked, water's binding among O on Ru and CO's barrier to burning among O on Rh (with 0.44 of a layer, against the measured 0.5), and the mean absolute error was 0.18 eV (20% of the mean size) in rev-vdW-DF2, 0.33 (37%) in r²SCAN+rVV10, 0.18 (21%) in optB88-vdW and 0.27 (30%) in RPBE. These are too few for a pass.", "A lower arrangement may exist. A fragment that is no step's reactant has seldom had such a start.", "Of 161 random states and tops on covered faces, a search twice as long from another seed found one lower by over 0.1 eV for 29 (18%), by 1.12 eV at most, and only a higher one for 25. It found one for 1 of the 2 that had none.", "In 14 random cases with no spin in the narrower cells, VASP's r²SCAN+rVV10 gave the saddles' heights over their two ends within 0.008 eV of this program's on average (1.0% of their mean size), and 0.04 eV at worst."], "outcome": "On the lowest proposed path DFT couldn't converge this step's saddle, so the barrier is only an estimate, which may be too high or too low. The top is no stationary point: DFT relaxed it with its reacting coordinates held where PET-MAD's path was highest, and with springs on any other bond within the adsorbate that was about to part. Its distances from the slab were held too, as a first relaxation slid away from that point or was otherwise unsound. ", "in_rev-vdW-DF2": {"apart": {"Pt(CH3)3(Cp)*": "C to 1 Si"}, "at_the_top": {"bonds_to_the_slab_Å": {"C16–Si(s)": [1.97], "C22–Si(s)": [2.0]}, "own_bonds_Å": {"Pt1–C2": 2.06, "Pt1–C6": 2.04, "Pt1–C10": 2.08, "Pt1–C14": 2.16, "C14–C16": 1.53, "C16–C18": 1.49, "C18–C20": 1.35, "C14–C22": 1.51, "C20–C22": 1.5}, "bader_charge_e": -0.87, "bader_charges_e": {"Pt1": 0.42, "C2": -0.07, "C6": -0.07, "C10": -0.1, "C14": -0.19, "C16": -0.57, "C18": -0.04, "C20": -0.04, "C22": -0.52}, "work_function_eV": {"the_layer_alone": 4.96, "with_it": 4.29}, "wavenumbers_cm-1": "13 15 24 31 60 64 70 110 112 116 123 142 148 204 240 247 336 423 508 541 542 599 630 724 736 773 779 786 790 818 824 827 841 890 910 928 960 985 996 1040 1092 1166 1184 1194 1206 1216 1228 1319 1386 1394 1397 1400 1407 1418 1545 2652 2820 2916 2922 2933 2978 3010 3014 3026 3027 3031 3038 3096 3116", "to_the_nearest_spectators_Å": ["H9–H(l) 3.41", "H21–H(l) 3.58", "H21–H(l) 3.77"], "structure_Å": "Pt1 0.00 0.00 3.43; C2 0.74 0.25 5.33; H3 0.96 -0.79 5.62; H4 -0.01 0.69 6.00; H5 1.66 0.85 5.35; C6 -1.96 -0.20 3.93; H7 -2.13 -1.24 4.26; H8 -2.22 0.51 4.73; H9 -2.55 0.00 3.02; C10 0.06 2.07 3.55; H11 -0.52 2.48 4.39; H12 1.09 2.44 3.60; H13 -0.40 2.36 2.59; C14 0.08 -1.52 1.90; H15 -0.51 -0.93 1.16; C16 1.59 -1.38 1.85; H17 2.01 -0.47 2.39; C18 2.08 -2.70 2.36; H19 3.13 -2.90 2.59; C20 1.08 -3.60 2.39; H21 1.20 -4.65 2.65; C22 -0.22 -3.01 1.93; H23 -1.12 -3.32 2.48; Si(s) 2.00 -1.05 -0.05; Si(s) -0.41 -3.53 0.01; H(l) -5.54 -0.43 1.44; H(l) 4.07 -6.40 1.44; H(l) -1.31 -7.18 1.43"}}, "notes": ["The clean face's top is no saddle.", "In RPBE the reactant lies above the free molecule at this structure, so barriers and rates from that state mean little there."], "doubts": ["The barrier to getting through the layer from the gas has no estimate here, and may be what limits this step."], "run_times": ["a search for a fragment's layers with the learned potential PET-MAD (133 atoms): 5,691 s on 16 vCPUs (AMD EPYC).", "anneals by molecular dynamics, and relaxations with a learned potential, and not DFT (100 atoms): 104 s on one shared H100.", "relaxations with a learned potential, and not DFT (100 atoms): 1 s on one shared H100.", "rev-vdW-DF2 relaxation of a slab in our DFT code, 5 runs (100 atoms): 81 to 150 s each on 16 vCPUs (AMD EPYC, Intel Xeon).", "rev-vdW-DF2 single point on a slab in our DFT code, with a search for lower electronic states, 4 runs (100 to 123 atoms): 68 to 984 s each on 16 vCPUs (AMD EPYC, Intel Xeon).", "a search for a fragment's poses with the learned potential PET-MAD (119 atoms): 1,479 s on 16 vCPUs (Intel Xeon).", "a search for a step's saddles with the learned potential PET-MAD, 2 runs (119 to 123 atoms): 2,357 to 3,045 s each on 16 vCPUs (AMD EPYC).", "a search for a fragment's poses among spectators with the learned potential PET-MAD (123 atoms): 1,316 s on 16 vCPUs (Intel Xeon).", "rev-vdW-DF2 search for a saddle and its ends in our DFT code, with the learned potential PET-MAD choosing the steps (123 atoms): 8,528 s on 16 vCPUs (AMD EPYC).", "r²SCAN+rVV10 single point on a slab in our DFT code, with a search for lower electronic states, 2 runs (100 to 123 atoms): 440 to 441 s each on 16 vCPUs (Intel Xeon).", "optB88-vdW single point on a slab in our DFT code, with a search for lower electronic states, 2 runs (100 to 123 atoms): 57 to 81 s each on 16 vCPUs (AMD EPYC, Intel Xeon).", "RPBE single point on a slab in our DFT code, with a search for lower electronic states, 2 runs (100 to 123 atoms): 51 to 127 s each on 16 vCPUs (Intel Xeon).", "rev-vdW-DF2 relaxation of a held top in our DFT code, with the learned potential PET-MAD choosing the steps (123 atoms): 171 s on 16 vCPUs (AMD EPYC).", "rev-vdW-DF2 force constants of an adsorbate by finite differences in our DFT code, 4 runs (123 atoms): 860 to 2,729 s each on 16 vCPUs (AMD EPYC, Intel Xeon)."]}